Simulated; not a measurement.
{"formula": "Sc2O3", "space_group": "Ia-3", "property": "the band gap as a Kohn–Sham gap plus an explicit derivative discontinuity", "method": {"name": "the GLLB-SC potential, starting from the crystal as relaxed in r²SCAN", "program": "GPAW 26.7.0", "in_general": "Kuisma and colleagues' potential (2010) models exact exchange, and jumps when an electron is added. It runs self-consistently on the ground state's structure, in any antiferromagnetic order, without spin–orbit coupling. Against measured gaps (Tran and Blaha's list, 2017), at measured cells, ours err by 0.35 eV without bias for 29 common s–p semiconductors. They average 0.8 eV too high for 19 wide-gap insulators, and 0.9 too low for four copper(I) compounds. GPAW gives the levels and the discontinuity, and our own scripts find the band edges. Any check in JDFTx uses pseudopotentials from an atomic solver of our own, since it can't read GPAW's files."}, "values": {"band_gap_in_GLLB-SC_in_eV": null, "excess_of_the_least_direct_gap_over_the_band_gap_in_GLLB-SC_in_eV": null}, "structure": {"cell": {"a": 9.836}, "sites": [["Sc", "8a", 0, 0, 0], ["Sc", "24d", 0.2859, 0, 0.25], ["O", "48e", 0.0955, 0.1415, 0.6311]], "relaxed_in": "r²SCAN", "starting_structure": "a measured one from the Crystallography Open Database"}, "notes_on_the_results": {"notes": ["Band gap in GLLB-SC, by GPAW, on the structure that r²SCAN gave: not settled, since the electrons did not reach self-consistency."]}, "run_times": {"this_calculation": ["GPAW, GLLB-SC ground state and band-edge search, with its SCF unconverged (40 atoms, 3×3×3 k-mesh): 88 min on 16 vCPUs (AMD EPYC)."]}}